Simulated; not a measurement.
{"formula": "Sc2InSe4", "space_group": "Cmcm", "property": "optical response and colour of a metal", "method": {"name": "r²SCAN", "program": "dft", "known_error": "In our tests on 21 metals, its reflectance near 633 nm missed the measured one by 4 percentage points in the median, but by 19 to 28 in copper, TiN and AuAl₂, and in an earlier test by 38 in VN."}, "notes": ["The spectrum is that of independent particles, without local fields or spin–orbit coupling. The free electrons' damping isn't calculated, but taken as 0.1 eV. The transitions between bands are smeared by 0.1 eV, and their lifetimes, which would smooth peaks and dips, are left out.", "A reflectance is a flat surface's at normal incidence, and the colour is that of its mirror reflection in daylight. They and ε are means over polarisations. The film is free-standing and has that mean ε, and the sunlight is AM1.5G. The sphere is far smaller than the wavelength, and a value for a range is a mean over photon energy. The dip is the lowest clear local minimum from 390 to 750 nm, and its place is only rough.", "The lowest plasmon is taken as the first energy at which ε₁ rises through zero with an ε₂ under 2, or under 5 if that zero is sharp. The strongest peak of energy loss can lie far higher."], "structure": {"cell": {"a": 3.829, "b": 12.826, "c": 13.564}, "sites": [["Sc", "8f", 0, 0.3645, 0.0648], ["In", "4c", 0, 0.1046, 0.25], ["Se", "4a", 0, 0, 0], ["Se", "4c", 0, 0.4477, 0.25], ["Se", "8f", 0, 0.272, 0.6141]], "relaxed_in": "r²SCAN", "starting_structure": "a calculated one from the Alexandria database"}, "values": {"unscreened_plasma_energy_of_free_electrons_eV": 1.56, "least_unscreened_plasma_energy_over_polarisations_eV": 0.73, "polarisation_of_plasmon_and_onset": "along a", "lowest_plasmon_eV": 0.61, "interband_onset_eV": 1.07, "width_of_clear_window_above_plasmon_eV": 0.46, "reflectance_percent": {"450 nm": 39, "550 nm": 34, "633 nm": 32, "650 nm": 31}, "permittivity_at_633_nm": {"ε1": 12, "ε2": 4.9}, "dip_in_reflectance": {"wavelength_nm": 700, "reflectance_percent": 29}, "interband_ε2": {"0.5 eV": 0.5, "0.75 eV": 0.19, "1 eV": 0.95, "1.25 eV": 6.1, "1.5 eV": 8.0, "2 eV": 5.2, "3 eV": 13, "5 eV": 8.4}, "colour_CIELAB": {"L*": 65, "a*": 0, "b*": -6, "C*": 6}, "sunlight_absorbed_by_an_opaque_piece_percent": 66, "daylight_through_a_10_nm_film_percent": 45, "width_of_hyperbolic_range_eV": 0.22, "absorption_of_a_small_sphere_in_water_um2_per_um3": {"400 to 700 nm": 7.4, "700 to 1350 nm": 3.2}, "mean_interband_ε2_from_800_to_2500_nm": 3.1}, "ground_state": {"method": "r²SCAN", "program": "dft", "energy_above_hull_meV_per_atom": 111, "magnetic_order": "none"}, "notes_on_the_results": {"notes": ["The free electrons' plasma energy is 1.56 eV (2.2 along a, 0.7 along b and 1.3 along c). The plasmon is given for light polarised along a, where the crystal conducts best. With the transitions between bands, the lowest plasmon lies at 0.61 eV, where that polarisation's ε₁ rises through zero and ε₂, with the free electrons' part, is 2.2. With such a loss a zero counts only if its width is under a fifth of its energy, and this one's width is 0.09 eV, which depends on the assumed damping. By axis, the lowest plasmons are: 0.61 eV along a, none under 8 eV (a zero at 0.27 eV is too damped) along b and none under 8 eV (a zero at 0.38 eV is too damped) along c.", "Up to 8 eV, the mean ε₂ of the transitions between bands has local peaks of 8.0 at 1.5 eV and 14 at 3.1 eV. For light polarised along a, the ε₂ of the transitions between bands first reaches 1 at 1.07 eV. It stays under 1 from the plasmon up to 1.07 eV, which is a clear window of 0.46 eV.", "At 633 nm, depending on the polarisation, it reflects 35% along a, 32% along b and 29% along c, a contrast of 5 points by the unrounded values.", "Between 0.5 and 5 eV, a small sphere of it in water absorbs with its most prominent peak at 0.55 eV, where its cross-section for each volume is 6.8 μm² per μm³ and ε is −3.0 + 3.0i for the polarisation that absorbs most. By 5 eV that cross-section has risen further, to 49. The sphere's plasmon needs ε₁ near −3.5 and a small ε₂.", "From 0.32 eV to 0.54 eV the crystal is hyperbolic: ε₁ is negative for one polarisation and positive for another, and in both larger in size than ε₂. The loss matters least at 0.36 eV, where ε is −23 + 10i along a, 5.7 + 2.4i along b and −1.1 + 3.8i along c. Its lower end is set by the positive ε₁, and just beyond it ε is 3.1 + 4.0i along b. Its upper end is set by the negative ε₁, and just beyond it ε is −3.0 + 3.0i along a."]}, "run_times": {"this_property": ["r²SCAN single point with independent-particle optics (14 atoms, 192 k-points, 113 empty bands): 94 min on 4 vCPUs (AMD EPYC)."]}}